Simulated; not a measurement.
{"formula": "Pd3Bi2S2", "space_group": "I2_13", "property": "surface energy and work function", "of": {"face": "(1 0 0)", "terminations": ["PdS2, with 2 Pd at 0.24 Å beneath it as cut", "Pd2Bi4, with PdS2 at 1.86 Å beneath it as cut"]}, "method": {"name": "r²SCAN on a slab", "program": "dft", "known_error": "In our r²SCAN tests, work functions were 0.2 eV too low on average and up to 0.7 (37 faces of 16 crystals), and five elements' mean surface energies within 21% of measurement; compounds' are untested."}, "notes": ["The surface stress is rough: in our test on one face of a metal, it went from 0.8 to 1.9 N/m with the mesh and the thickness.", "The cut breaks 11.4 Pd–Bi (2.79 to 3.10 Å) and 2.8 Pd–S (2.34 Å) bonds per nm², besides 2.8 Bi–S (3.31 Å) contacts, for the two new faces together.", "The slab's two sides differ, so its energy and stress are their means, and any pair of numbers is in the order of the terminations.", "The slab is bare and stoichiometric. A learned potential (PET-OMat) chose its cut and starting positions, from which r²SCAN relaxed it, with its middle held. A reconstruction may have been missed, and no other thickness was tried.", "The values leave out spin–orbit coupling."], "values": {"mean_surface_energy_J_per_m2": 0.64, "work_function_eV": [5.4, 4.17], "mean_tensile_surface_stress_averaged_over_directions_N_per_m": 0.7, "outer_atoms_move_out_from_slab_middle_A": [{"Pd": -0.43, "S": -0.05}, {"Bi": 0.08, "Pd": -0.39}]}, "structure": {"cell": {"a": 8.389}, "sites": [["Pd", "12b", 0.2814, 0, 0.25], ["Bi", "8a", 0.005, 0.005, 0.005], ["S", "8a", 0.2774, 0.2774, 0.2774]], "relaxed_in": "r²SCAN", "starting_structure": "a calculated one from the Materials Project", "slab": {"atoms": 42, "thickness_A": 12.6, "surface_cell": {"a": 8.39, "b": 8.39, "gamma": 90.0}}}, "ground_state": {"method": "r²SCAN", "program": "dft", "energy_above_hull_meV_per_atom": 0, "magnetic_order": "none"}, "run_times": {"this_property": ["The learned potential PET-OMat, first guess at the structure, which DFT may not use (14 atoms): 9 s on 4 vCPUs (Intel Xeon).", "The learned potential PET-OMat, screening and relaxations of candidate slabs, 3 runs (at most 112 atoms): from 1.7 min (1 face) to 2.9 min (8 faces) on 16 vCPUs, summing to 6.4 min.", "r²SCAN relaxation in a fixed cell, 5 runs (cell with vacuum): from 50 s (28 atoms, 25 k-points, 7 steps) to 3.1 min (56 atoms, 15 k-points, 7 steps) on 16 vCPUs (AMD EPYC), summing to 9.4 min.", "r²SCAN single point, 6 runs: from 50 s (28 atoms, 64 k-points, cell with vacuum) to 6.2 min (56 atoms, 32 k-points, cell with vacuum) on 16 vCPUs, summing to 19 min.", "r²SCAN single point (14 atoms, 704 k-points): 9.4 min on 4 vCPUs (Intel Xeon Platinum 8259CL).", "r²SCAN single point, 2 runs: 6 s (14 atoms, 784 k-points) and 10 s (28 atoms, 352 k-points) on one H100 GPU.", "Together these used 9.9 vCPU-hours and 16 s of an H100.", "These runs were for 5 cuts of its faces together."]}}